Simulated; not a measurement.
{"formula": "La4Ni2Cu5", "space_group": "P2/m", "property": "plasma frequency and Fermi velocity", "method": {"name": "r²SCAN", "program": "The DFT code and BoltzTraP2 26.3.1", "known_error": "In our tests on 28 metals, its plasma frequencies missed the measured ones by 13% in the median and were mostly too high, most of all in the magnets Fe and FeSn, at 1.7 and 2.6 times the measured."}, "notes": ["BoltzTraP2 interpolated the bands from 4880 irreducible k-points. The sums over the Fermi surface are at 300 K, without spin–orbit coupling. The plasma frequency is Drude's, unscreened. All electrons are taken to have one mean free path λ, which isn't calculated. Correlations that make electrons heavier are left out."], "structure": {"cell": {"a": 7.002, "b": 3.991, "c": 8.316, "beta": 92.61}, "sites": [["La", "2m", 0.248, 0, 0.3657], ["La", "2m", 0.2706, 0, 0.8498], ["Ni", "2n", 0.4451, 0.5, 0.6328], ["Cu", "1b", 0, 0.5, 0], ["Cu", "2n", 0.0995, 0.5, 0.6202], ["Cu", "2n", 0.3704, 0.5, 0.1078]], "relaxed_in": "r²SCAN", "starting_structure": "a calculated one from the Alexandria database"}, "values": {"plasma_frequency_eV": 3.28, "rms_fermi_velocity_1e5_m_per_s": 3.59, "resistivity_times_mean_free_path_1e-16_ohm_m2": 17.4, "lowest_plasma_frequency_eV": 2.98, "highest_plasma_frequency_eV": 3.47, "resistivity_times_mean_free_path_along_best_axis_1e-16_ohm_m2": 15.9, "resistivity_times_mean_free_path_along_worst_axis_1e-16_ohm_m2": 20.5}, "ground_state": {"method": "r²SCAN", "program": "dft", "energy_above_hull_meV_per_atom": 70, "magnetic_order": "none"}, "notes_on_the_results": {"notes": ["The plasma frequency is 3.47 eV along b, 3.38 at 2° from a and 2.98 at 2° from the normal to the ab plane, with a root mean square of 3.28. On their own k-mesh, these sums have 0.67 states per eV and atom at the Fermi level.", "The resistivity times λ is 15.9 × 10⁻¹⁶ Ω m² along a, 16.5 along b and 20.5 normal to the ab plane, with a harmonic mean of 17.4."]}, "run_times": {"this_property": ["r²SCAN single point with band energies, 16 runs (11 atoms, 192 k-points): from 16 s (bands at 95 k-points) to 39 s (bands at 813 k-points) on 16 vCPUs (AMD EPYC), summing to 7.8 min.", "BoltzTraP2, band interpolation and Boltzmann transport, 4 runs (11 atoms, 8 bands): from 3 s (95 irreducible k-points) to 14 s (1,815 irreducible k-points) on 4 vCPUs (Intel Xeon), summing to 25 s.", "BoltzTraP2, band interpolation and Boltzmann transport (11 atoms, 8 bands, 4,880 irreducible k-points): 51 s on 32 vCPUs (AMD EPYC).", "Together these used 2.5 vCPU-hours."]}}